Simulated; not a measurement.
{"formula": "La3TiO6", "space_group": "Cmc2_1", "property": "electric field gradients and quadrupole couplings", "method": {"name": "r²SCAN+U (U = 1.4 eV on Ti)", "program": "dft", "known_error": "In our tests on 74 crystals, none a known magnet or with a U, 83 quadrupole couplings lay typically 10% from the measured ones, but small ones can be far off, and in four salts with nearly degenerate d orbitals Fe's Mössbauer splittings were mostly 1.6 to 3 times too large."}, "notes": ["The gradients are for atoms at rest. Vzz is the tensor's principal value of largest size. A coupling is the size of eQVzz/h, for the isotope's tabulated quadrupole moment Q (Stone, IAEA, INDC(NDS)-0833, 2021). A site's number counts its element's sites in the structure's order.", "The gradients are those of the magnetic state, whose order, uneven filling of the orbitals or slight distortion can give a site a gradient or an asymmetry that the structure's symmetry forbids. Where it makes a site's atoms differ, the largest is given. An NQR line leaves out the hyperfine field of that order, which would split it.", "The remaining notes are on the crystal's structure and ground state.", "r²SCAN+U can choose the wrong magnetic order, or give one to a crystal that really has none.", "A U can give moments to a compound with one d electron that really has none, as it does the metal SrVO₃, and VO₂, whose ions really pair."], "caution": "The crystal's structure or ground state is in some doubt; see the notes after the results.", "values": {"sites": {"La1": {"Vzz_1e21_V_per_m2": -4.86, "asymmetry": 0.73, "Vzz_axis": "at 40° to its shortest bond (to O)", "isotope": "139La", "quadrupole_coupling_size_MHz": 24.2, "highest_NQR_line_MHz": 4.89}, "La2": {"Vzz_1e21_V_per_m2": 14.8, "asymmetry": 0.76, "Vzz_axis": "at 69° to its shortest bond (to O)", "isotope": "139La", "quadrupole_coupling_size_MHz": 74.0, "highest_NQR_line_MHz": 14.9}, "Ti": {"Vzz_1e21_V_per_m2": -4.89, "asymmetry": 0.73, "isotope": "49Ti", "quadrupole_coupling_size_MHz": 29.2, "highest_NQR_line_MHz": 5.9}, "O1": {"Vzz_1e21_V_per_m2": -0.49, "asymmetry": 0.17, "isotope": "17O", "quadrupole_coupling_size_MHz": 0.304, "highest_NQR_line_MHz": 0.091}, "O2": {"Vzz_1e21_V_per_m2": -1.21, "asymmetry": 0.73, "isotope": "17O", "quadrupole_coupling_size_MHz": 0.75, "highest_NQR_line_MHz": 0.208}, "O3": {"Vzz_1e21_V_per_m2": 1.5, "asymmetry": 0.68, "isotope": "17O", "quadrupole_coupling_size_MHz": 0.928, "highest_NQR_line_MHz": 0.259}, "O4": {"Vzz_1e21_V_per_m2": -0.95, "asymmetry": 0.55, "isotope": "17O", "quadrupole_coupling_size_MHz": 0.585, "highest_NQR_line_MHz": 0.167}}}, "structure": {"cell": {"a": 9.491, "b": 11.822, "c": 5.757}, "sites": [["La", "4a", 0, 0.1045, 0], ["La", "8b", 0.1947, 0.3925, 0.0385], ["Ti", "4a", 0, 0.308, 0.5735], ["O", "4a", 0, 0.2818, 0.2435], ["O", "4a", 0, 0.4488, 0.7486], ["O", "8b", 0.1579, 0.2435, 0.7395], ["O", "8b", 0.1586, 0.0115, 0.2719]], "relaxed_in": "r²SCAN+U (U = 1.4 eV on Ti)", "starting_structure": "a calculated one from the Alexandria database"}, "ground_state": {"method": "r²SCAN+U", "program": "dft", "energy_above_hull_meV_per_atom": 75, "magnetic_order": "ferromagnetic", "kind_of_order_is_decided_in_this_method": false}, "notes_on_the_results": {"notes": ["The remaining notes are on the crystal's structure and ground state.", "The magnetic order is undecided, since the lowest states are too close to rank with confidence.", "The gap depends on the order: in r²SCAN+U and on the same k-points, another state, with opposed spins and no net moment, has a gap that is 0.06 eV wider.", "The electrons with a U may settle in several states, and this is the lowest that a search found in this cell."]}, "run_times": {"this_property": ["r²SCAN+U single point with electric field gradients (20 atoms, 128 k-points, spin-polarised): 41 s on 16 vCPUs (AMD EPYC)."]}}